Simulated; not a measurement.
{"formula": "La12Ni5Ga", "space_group": "Immm", "property": "electric field gradients and quadrupole couplings", "method": {"name": "r²SCAN", "program": "our DFT code", "known_error": "In our tests on 74 crystals, 83 quadrupole couplings of various elements lay typically 10% from the measured ones, and within 25% four times in five, though small ones can be far off."}, "notes": ["The gradients are for atoms at rest. Vzz is the tensor's principal value of largest size. A coupling is the size of eQVzz/h, for the isotope's tabulated quadrupole moment Q (Stone, IAEA, INDC(NDS)-0833, 2021). A site's number counts its element's sites in the structure's order."], "caution": "Some of these results are doubtful; see the notes after them.", "structure": {"cell": {"a": 9.666, "b": 10.056, "c": 10.511}, "sites": [["La", "8l", 0, 0.1858, 0.199], ["La", "8m", 0.3074, 0, 0.3295], ["La", "8n", 0.3091, 0.1783, 0], ["Ni", "2a", 0, 0, 0], ["Ni", "4g", 0, 0.3662, 0], ["Ni", "4j", 0.5, 0, 0.129], ["Ga", "2c", 0.5, 0.5, 0]], "relaxed_in": "r²SCAN", "starting_structure": "a calculated one from the Alexandria database"}, "values": {"sites": {"La1": {"Vzz_1e21_V_per_m2": -9.1, "asymmetry": 0.45, "isotope": "139La", "quadrupole_coupling_size_MHz": 45.3, "highest_NQR_line_MHz": 9.5}, "La2": {"Vzz_1e21_V_per_m2": -5.03, "asymmetry": 0.11, "isotope": "139La", "quadrupole_coupling_size_MHz": 25.1, "highest_NQR_line_MHz": 5.37}, "La3": {"Vzz_1e21_V_per_m2": -3.95, "asymmetry": 0.58, "isotope": "139La", "quadrupole_coupling_size_MHz": 19.7, "highest_NQR_line_MHz": 4.06}, "Ni1": {"Vzz_1e21_V_per_m2": -9.44, "asymmetry": 0.06, "isotope": "61Ni", "quadrupole_coupling_size_MHz": 37.0, "highest_NQR_line_MHz": 18.5}, "Ni2": {"Vzz_1e21_V_per_m2": 6.02, "asymmetry": 0.52, "isotope": "61Ni", "quadrupole_coupling_size_MHz": 23.6, "highest_NQR_line_MHz": 12.3}, "Ni3": {"Vzz_1e21_V_per_m2": 5.71, "asymmetry": 0.74, "isotope": "61Ni", "quadrupole_coupling_size_MHz": 22.3, "highest_NQR_line_MHz": 12.1}, "Ga": {"Vzz_1e21_V_per_m2": 1.67, "asymmetry": 0.86, "Vzz_axis": "along c", "isotope": "69Ga", "quadrupole_coupling_size_MHz": 6.91, "highest_NQR_line_MHz": 3.86}}}, "ground_state": {"method": "r²SCAN", "program": "our DFT code", "energy_above_hull_meV_per_atom": 8, "magnetic_order": "none"}, "notes_on_the_results": {"notes": ["By Löwdin's projections, Ga's p orbital along the axis of Vzz holds 0.77 electrons, and the two across it 0.83 each on average. These counts move charge from anions to cations, so they compare only between sites with like neighbours, and to about 0.03 electron. In our tests an imbalance of under 0.2 electron followed the gradient poorly.", "The gradient at Ni1, Ni2 and Ni3 is less sure than the known error says. In our repeats of gradients over 0.3 × 10²¹ V/m² that passed our other checks, our DFT code's and VASP's sizes differed by over a quarter at 17 of 48 sites of Ni and 12 of 44 of Ir, against 4% of all others.", "At La1, La2, La3, Ni1, Ni2 and Ni3, a coarser mesh of k-points may change the gradient by up to a quarter, or by 0.04 × 10²¹ V/m² where it is small.", "Where the asymmetry is near 1, Vzz's sign and axis say little."]}, "run_times": {"this_property": ["Our DFT code, r²SCAN single point with electric field gradients, 2 runs (18 atoms): 39 s (192 k-points) and 76 s (384 k-points) on 16 vCPUs (Intel Xeon).", "Our DFT code, r²SCAN single point (18 atoms, 192 k-points): 49 s on 16 vCPUs (Intel Xeon).", "Together these used 44 vCPU-minutes."]}}